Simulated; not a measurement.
{"formula": "CeMn(AsO4)2", "space_group": "I-4m2", "property": "altermagnetism and spin splitting", "method": {"name": "r²SCAN+U (U = 1 eV on Ce and 1.7 eV on Mn)", "program": "dft", "known_error": "Its classing of a given order agreed with a second analysis for all 137 antiferromagnets in our tests, so it is as sure as the calculated order and structure."}, "notes": ["The remaining notes are on the crystal's structure and ground state.", "In our tests on oxides of divalent Mn or Ni, the gap in r²SCAN with a U was mostly too narrow, by up to 1.8 eV.", "r²SCAN+U can choose the wrong magnetic order, or give one to a crystal that really has none."], "structure": {"cell": {"a": 7.011, "c": 6.321}, "sites": [["Ce", "2a", 0, 0, 0], ["Mn", "2c", 0, 0.5, 0.25], ["As", "2b", 0, 0, 0.5], ["As", "2d", 0, 0.5, 0.75], ["O", "8i", 0.1842, 0, 0.6742], ["O", "8i", 0.3168, 0, 0.0781]], "relaxed_in": "r²SCAN+U (U = 1 eV on Ce and 1.7 eV on Mn)", "starting_structure": "a calculated one from the Alexandria database"}, "values": {"is_altermagnet": false, "largest_spin_moment_within_a_sphere_μB": 4.39}, "ground_state": {"method": "r²SCAN+U", "program": "dft", "energy_above_hull_meV_per_atom": 22, "magnetic_order": "antiferromagnetic"}, "notes_on_the_results": {"notes": ["In the calculated order, spins are opposed in half of the Mn–Mn pairs at 5.88 Å and in none at 6.32 Å. The real crystal's pattern can be another.", "It isn't an altermagnet, since a translation takes one spin's atoms to the other's, which makes the two spins' bands the same at every k-point. None of the orders that were searched is one."]}}